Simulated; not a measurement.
{"material": "amorphous Al₆₃Zr₃₇ oxide", "nominal_atomic_percent": {"Al": 23.46, "O": 62.76, "Zr": 13.78}, "how_its_cells_were_made": "The learned potential PET-MAD-S 1.6 cooled 6 melts of about 102 atoms (starting temperature 3500 to 3900 K) at 77 to 85 K/ps, with its pressure corrected to DFT's, to 45% of their starting temperature, and then to 300 K in a few ps. VASP, in r²SCAN+rVV10 without spin, then relaxed each glass's atoms and volume at 0 K. Springs kept the hot anions from pairing. So fast a quench leaves more disorder than a real glass has, and the composition may really crystallise or unmix.", "cell": "Number 2 of 6. One cell's values scatter about the glass's.", "atoms_in_the_cell": {"Al": 24, "O": 64, "Zr": 14}, "structure": {"method": "A learned potential's quench, last relaxed in r²SCAN+rVV10 by our DFT code.", "cubic_cell_side_angstrom": 10.431, "positions_angstrom": {"Al": [[9.16, 9.69, 2.84], [9.96, 2.21, 9.12], [7.88, 7.65, 9.17], [5.32, 8.74, 0.1], [2.61, 3.78, 6.95], [4.3, 7.87, 6.23], [1.79, 9.2, 5.03], [3.73, 0.81, 6.58], [8.19, 6.1, 7.06], [3.82, 6.52, 8.67], [1.05, 4.43, 9.62], [4.71, 2.76, 4.59], [7.48, 0.7, 0.12], [8.25, 1.48, 7.27], [4.87, 0.15, 2.21], [0.16, 7.4, 10.32], [0.72, 7.32, 2.61], [2.29, 9.45, 1.73], [7.23, 5.36, 4.58], [2.11, 1.8, 0.16], [6.27, 9.85, 7.79], [0.82, 1.16, 6.67], [9.81, 1.27, 1.48], [5.49, 4.7, 7.03]], "O": [[1.27, 8.12, 1.07], [1.85, 5.27, 5.94], [9.46, 7.98, 3.06], [0.25, 0.1, 2.52], [0.55, 8.18, 5.88], [9.77, 5.36, 6.75], [5.68, 4.22, 1.5], [4.17, 6.91, 4.74], [10.14, 6.25, 1.41], [5.9, 3.71, 8.48], [8.87, 7.91, 0.12], [2.84, 7.55, 7.41], [1.07, 2.89, 6.5], [4.98, 6.37, 7.35], [6.55, 8.74, 9.13], [0.82, 8.32, 8.85], [6.92, 2.4, 0.33], [9.3, 1.06, 10.25], [8.65, 2.3, 5.71], [5.69, 1.51, 3.2], [4.25, 5.54, 10.01], [6.96, 0.91, 8.7], [8.99, 2.61, 2.26], [8.33, 9.95, 4.34], [8.05, 6.97, 5.42], [4.18, 4.1, 5.91], [2.13, 0.34, 7.44], [1.01, 2.19, 1.5], [7.07, 4.93, 6.31], [1.27, 2.59, 9.25], [8.17, 0.08, 1.68], [5.47, 1.46, 5.9], [3.74, 2.47, 0.18], [1.7, 4.54, 0.83], [6.7, 6.49, 3.33], [8.79, 7.78, 7.67], [1.12, 5.78, 3.38], [3.63, 6.09, 2.38], [3.2, 1.71, 5.06], [8.77, 4.74, 3.88], [8.06, 4.85, 1.28], [0.91, 0.36, 5.07], [2.2, 0.02, 0.05], [7.72, 10.25, 6.67], [7.61, 5.93, 8.82], [0.28, 5.99, 9.23], [3.63, 2.41, 7.71], [1.88, 8.56, 3.39], [3.42, 3.5, 3.33], [6.31, 7.62, 1.11], [6.16, 3.88, 4.17], [0.64, 3.28, 3.82], [5.79, 8.91, 6.29], [2.32, 4.98, 8.33], [9.79, 3.78, 10.24], [5.7, 0.08, 0.54], [4.05, 8.88, 1.52], [3.11, 0.54, 2.45], [3.4, 9.44, 5.71], [4.0, 8.14, 9.49], [4.59, 0.09, 8.11], [9.91, 0.96, 7.73], [5.5, 9.4, 3.47], [8.55, 2.98, 8.29]], "Zr": [[5.04, 1.98, 9.1], [2.48, 9.34, 8.78], [0.95, 6.57, 7.37], [8.98, 8.63, 5.8], [2.89, 5.3, 4.21], [8.11, 6.78, 1.82], [6.41, 0.02, 4.88], [4.98, 7.47, 2.84], [3.8, 4.49, 1.09], [7.69, 4.08, 9.77], [6.99, 3.15, 2.44], [1.8, 1.65, 3.57], [9.86, 3.79, 5.4], [10.35, 4.25, 2.01]]}}, "density": {"method": "The volume that VASP's r²SCAN+rVV10 gave after the learned potential's quench.", "known_error": "It was 4% from the measured density (root mean square) in 45 oxide glasses and dense films.", "g_per_cm3": 4.31}, "thermal_conductivity": {"method": "Calculated by the harmonic theory of Allen and Feldman, in r²SCAN+rVV10 without spin, by our plane-wave PAW DFT code. That relaxed the cell's atoms again at its volume, to 0.003 eV/Å, and found its force constants by perturbation theory, at 500 eV and Γ. They were interpolated to 4×4×4 wavevectors, with the long-ranged forces of the Born charges. A mode's diffusivity sums its couplings to the others by the heat flux, and we gave that sum's delta function a Gaussian's standard deviation of 1.4 meV, which is four spacings of the lower half of the modes. The modes have Bose–Einstein statistics, and the structure is frozen at every temperature. Anharmonicity, the long free paths of sound waves, any electrons' heat and a film's interfaces are left out.", "known_error": "It usually reads low, and it failed its check on films. For about 55 bulk oxide glasses at room temperature, it gave a median 0.8 of the measured value, and 0.65 to 1.1 for eight in ten. About a quarter of those were measured as diffusivities, which we multiplied by our own heat capacities. For 19 oxide and nitride films the median was 0.8 too, but that range was 0.5 to 1.6, and it predicted the changes between one laboratory's films no better than assuming none. In–Zn and In–Ga–Zn oxides read 0.45 to 0.75, and no oxide of Hf or Zr could be checked. Other temperatures are nearly unchecked, and the cold values can be much lower still, as Si₃N₄'s was at 100 K.", "at_300_k_w_per_m_k": 1.15, "along_x_y_and_z_at_300_k_w_per_m_k": [1.15, 1.14, 1.16], "by_temperature_w_per_m_k": {"100 K": 0.461, "150 K": 0.707, "200 K": 0.901, "250 K": 1.04, "300 K": 1.15, "400 K": 1.29, "500 K": 1.36, "600 K": 1.41}}, "dielectric_response": {"method": "Perturbation theory in r²SCAN+rVV10 by our DFT code, on a shifted 2×2×2 mesh, with the ions' part from the harmonic modes at Γ. One soft mode can dominate that part in a cell.", "known_error": "These weren't themselves checked against measurements. In 356 oxide cells both constants were a median 2% above those of a method in VASP, whose static constant erred by about 25% against measured oxides. That one was 1.6 to 1.8 times too high for five of nine films with much La or Zr, and only 0.4 to 0.6 of the four highest measured constants, those of Nb₂O₅, SrTa₂O₆, LaLuO₃ and a bismuth borate.", "electronic_dielectric_constant": 3.65, "static_dielectric_constant": 13.9, "mean_born_charges_e": {"Al": 2.95, "O": -2.16, "Zr": 4.8}}, "run_times": ["r²SCAN+rVV10 relaxation, perturbation theory with a field and Allen–Feldman sums in our DFT code (102 atoms): 413 s on 16 vCPUs (AMD EPYC)."]}